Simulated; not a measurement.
{"formula": "Zr2Re", "space_group": "P4_2/mnm", "property": "relaxed structure and formation energy", "method": {"name": "r²SCAN", "program": "dft", "known_error": "On alloys and other crystals with few anions or none in our tests, it missed measured formation enthalpies by 0.05 eV per atom and volumes by 1.5% on average. Its competing phases and elements may have used any of our builds. Put on one zero, their energies agreed within 0.13 meV per atom in nine of ten, but about one magnetic run in fifty ended in another state."}, "notes": ["A learned potential took the relaxation's first steps, and DFT finished it. No distortion of lower symmetry was looked for, except any that an order of spins or orbitals brings, so the crystal may be unstable against one.", "The values with spin–orbit coupling rest on a further run, with no atom moved. All the others leave it out.", "The hull is built from a list of measured and predicted phases of these elements, in the same method. Most of those were relaxed by a learned potential and then loosely by DFT, which in a few left the potential's cell as it was.", "In our tests the cohesive energies of 22 transition metals missed by 0.4 eV per atom on average, and a compound carries its elements' errors in proportion.", "The states at the Fermi level are averaged over about 0.1 eV.", "A label such as Zr1 counts that element's sites, in the structure's order.", "The formation energy is relative to ω-Zr (lower in r²SCAN than its usual form) and hcp Re.", "A real form can lie above another if it is made at high pressure or temperature. DFT can also misrank two forms, as r²SCAN puts rutile above anatase, and hcp Co above bcc."], "values": {"formation_energy_eV_per_atom": -0.133, "energy_above_hull_meV_per_atom": 105, "cohesive_energy_eV_per_atom": 6.44, "band_gap_eV": 0.0, "states_at_fermi_level_per_eV_per_atom": 0.92, "unenhanced_sommerfeld_coefficient_mJ_per_K2_per_mol_of_atoms": 2.16, "density_g_per_cm3": 10.4, "volume_Å3_per_atom": 19.62, "magnetic_order": "none", "formation_energy_with_spin_orbit_eV_per_atom": -0.127, "band_gap_with_spin_orbit_eV": 0.0, "states_at_fermi_level_with_spin_orbit_per_eV_per_atom": 0.92, "dimensions_of_bonding": 3, "is_polar": false, "nearest_neighbours_Å": {"Re–Re": 2.59, "Zr–Zr": 2.73}, "neighbours": {"Zr1": "9 Zr (3 at 2.83 to 2.94 and 6 at 3.34 to 3.41 Å) and 6 Re (2 at 3.19 and 4 at 3.21 Å)", "Zr2": "10 Zr (2 at 2.73 to 2.83 and 8 at 3.24 to 3.42 Å) and 4 Re (1 at 2.99, 1 at 3.02 and 2 at 3.12 Å)", "Zr3": "9 Zr (2 at 2.82 to 2.84 and 7 at 3.24 to 3.41 Å) and 5 Re (2 at 2.99 and 3 at 3.00 Å)", "Re1": "4 Re at 2.60 Å and 8 Zr (4 at 3.00 and 4 at 3.19 Å) [icosahedron]", "Re2": "2 Re at 2.59 and 2.60 Å (60° apart) and 10 Zr at 2.99 to 3.21 Å [icosahedron]"}, "lowest_mixture_of_other_formulas": [{"formula": "Zr21Re25", "space_group": "R-3c", "share_of_atoms": 0.613, "formation_energy_eV_per_atom": -0.387}, {"formula": "Zr", "share_of_atoms": 0.387}], "energy_above_that_mixture_meV_per_atom": 105}, "structure": {"cell": {"a": 10.199, "c": 5.658}, "sites": [["Zr", "4f", 0.3982, 0.3982, 0], ["Zr", "8i", 0.1296, 0.4675, 0], ["Zr", "8j", 0.1836, 0.1836, 0.2507], ["Re", "2a", 0, 0, 0], ["Re", "8i", 0.0666, 0.7537, 0]], "relaxed_in": "r²SCAN", "before_relaxation": {"source": "a calculated one from the Materials Project", "space_group": "P4_2/mnm", "cell": {"a": 10.223, "c": 5.682}, "sites": [["Zr", "4f", 0.3986, 0.3986, 0], ["Zr", "8i", 0.1299, 0.4653, 0], ["Zr", "8j", 0.1819, 0.1819, 0.2507], ["Re", "2a", 0, 0, 0], ["Re", "8i", 0.0692, 0.7515, 0]]}}, "notes_on_the_results": {"notes": ["Another structure of this formula, one from Alexandria in space group Cmcm, lies 65 meV per atom below the crystal. That structure has a formation energy of −0.198 eV per atom and 19.7 Å³ per atom, and is listed with 6 atoms in its primitive cell. On its own mesh of k-points, that structure's gap is zero in r²SCAN.", "The relaxed crystal is itself among the listed phases, one from the Materials Project, and the Materials Project or the COD lists a sample in its space group.", "No lower state came from starting with parallel or opposed spins."]}, "run_times": {"relaxation_and_ground_state": ["The learned potential PET-MAD, first guess at the structure, which DFT may not use (30 atoms): 14 s on 4 vCPUs (AMD EPYC).", "r²SCAN single point, 2 runs (30 atoms): 17 s (72 k-points, light settings) and 30 s (16 k-points, spin-polarised) on 4 vCPUs (AMD EPYC).", "r²SCAN single point, 23 runs: from 15 s (30 atoms, 72 k-points, spin-polarised, light settings) to 59 s (60 atoms, 36 k-points, spin-polarised, light settings) on 16 vCPUs, summing to 10 min.", "r²SCAN relaxation (30 atoms, 72 k-points, 6 steps): 22 s on 16 vCPUs (AMD EPYC).", "r²SCAN single point with band energies (30 atoms, 72 k-points, bands at 66 k-points): 34 s on 16 vCPUs (Intel Xeon).", "r²SCAN single point with density of states (30 atoms, 45 k-points, 360-point k-mesh for the density of states): 19 s on 16 vCPUs (AMD EPYC).", "r²SCAN+SOC single point with density of states (30 atoms, 45 k-points, 360-point k-mesh for the density of states): 74 s on 16 vCPUs (AMD EPYC).", "Together these used 3.5 vCPU-hours."]}}